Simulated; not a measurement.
{"fragment": "CHCHCC", "formula": "C4H2", "face": "Rh(100)", "about": "Part of a network of reactions for the thermal atomic layer deposition of Rh on itself. The slab was cut from the crystal at rev-vdW-DF2's lattice (a = 3.811 Å), and is 7.6 Å thick, with its lowest 60% of atoms held. In rev-vdW-DF2 its surface energy is 14% above that of the lowest face that was tried, (111). In rev-vdW-DF2's tests of this slab with Cl, CO and an adatom, a finer k-mesh than the energies' moved an energy of adsorption by up to 0.01 eV (0.6%), a wider cell (where the site was the same) by 0.007 eV (0.4%), and more held layers by 0.02 eV (1.1%), where the percentages are of those energies' mean size.", "method": "Plane-wave PAW DFT. rev-vdW-DF2 made the structures and vibrations, from starts that learned potentials proposed, and r²SCAN+rVV10, optB88-vdW and RPBE are single points on those structures. optB88-vdW is close kin to rev-vdW-DF2, so their agreement shows little, and RPBE has no dispersion, so it binds large fragments too weakly. A star marks what is adsorbed. Each fragment is alone in its cell on a clean face, where a film that grows is crowded and rough. Energies are electronic, with no zero-point energy unless they say so. The slab is Rh80, with its lowest 48 atoms held, in a cell of 1.16 nm² by 25 Å, with a dipole correction. Its k-mesh is 2×2 shifted for structures and 3×3 for energies, which are extrapolated from a Gaussian smearing of 0.2 eV. Each energy had a search for lower electronic states. rev-vdW-DF2's also tested for a magnet, and the other methods have spin only where it found one. Free molecules and solids were relaxed in rev-vdW-DF2 too, in cells and meshes of their own, and each method has one cutoff for them and the slab. Atoms count as bonded within 1.22 times the sum of their covalent radii plus 0.1 Å, and hollows of different stacking aren't told apart. Wavenumbers are with the slab held still, so by the reduced mass the stretch of a bond to one of its atoms is too low, by up to about half where that atom is much the lighter.", "search": "The learned potential PET-MAD relaxed 112 starts, which were made by docking it at random sites. It then tried 64 changes to the lowest. Another learned potential relaxed 144 more starts. DFT relaxed 2 of the proposed structures.", "known_errors": ["Against 9 binding energies of H, O and small molecules on Ru, Rh and Ir, derived from measurements, the mean absolute error was 0.33 eV (29% of the mean size) in rev-vdW-DF2, 0.49 (43%) in r²SCAN+rVV10, 0.33 (29%) in optB88-vdW and 0.29 (25%) in RPBE. In rev-vdW-DF2, all of them were too strong. RPBE's error is mostly that of NH₃ and two alkanes, which it binds too weakly or not at all. In rev-vdW-DF2, 7 differences between them of over 0.2 eV (0.61 on average) were 25% off, and 100% had the right sign. So rev-vdW-DF2 missed our pass mark (0.2 eV and 25%, with differences under 50% off and 85% right in sign). Trends between faces are barely tested. No measured case had a halogen, a precursor or a large ligand, or was on Mo or a compound.", "A random 75 early fragments were searched again, about three times as hard and from another seed. In rev-vdW-DF2 that found a state over 0.1 eV lower (3% of a mean formation energy) in 6 of them, by at most 0.8 eV. The larger ones among them had had about 50 to 65 starts on PET-MAD, where later ones have 112."], "first_starts_that_became_something_else_on_PET-MAD": {"CCHCC* + H*": 5, "CHCCC* + H*": 1, "cyclo[CCCHCH]*": 1}, "formation_energy_eV": {"reaction": "4 CH4(g) → CHCHCC* + 7 H2(g)", "rev-vdW-DF2": 3.88, "r²SCAN+rVV10": 4.19, "optB88-vdW": 4.02, "RPBE": 5.35, "range": "1.47 eV, 34% of their mean size (0.31 eV without RPBE)", "signs": "agree"}, "in_rev-vdW-DF2": {"bonded": "C to 4 Rh; C to 2 Rh (×2); C to 1 Rh", "bonds_to_the_slab_Å": {"C1–Rh(s)": [2.02, 2.02, 2.35, 2.37], "C2–Rh(s)": [2.01, 2.11], "C3–Rh(s)": [2.34], "C5–Rh(s)": [2.06, 2.07]}, "own_bonds_Å": {"C1–C2": 1.38, "C2–C3": 1.42, "C3–H4": 1.1, "C3–C5": 1.46, "C5–H6": 1.1}, "bader_charge_e": -0.65, "bader_charges_e": {"C1": -0.28, "C2": -0.27, "C3": -0.01, "H4": 0.07, "C5": -0.22, "H6": 0.05}, "work_function_eV": {"clean": 5.37, "with_it": 5.05}, "d_band_centre_of_the_bonded_atoms_when_clean_eV": -1.7, "largest_move_of_a_slab_atom_Å": 0.15, "wavenumbers_cm-1": "168 239 332 356 381 424 449 503 601 693 820 885 1058 1141 1271 1457 2959 3008", "poses_and_their_eV_above_it_on_the_structures_mesh": [["C to 4 Rh; C to 2 Rh (×2); C to 1 Rh", 0.0], ["C to 3 Rh; C to 2 Rh (×2); C to 1 Rh", 0.45]], "structure_Å": "C1 0.00 0.00 1.06; C2 0.11 -1.31 1.48; C3 -0.50 -2.47 2.03; H4 -1.15 -2.38 2.90; C5 -0.07 -3.80 1.62; H6 -0.15 -4.59 2.39; Rh(s) -1.45 -1.57 0.09; Rh(s) -1.36 1.15 0.11; Rh(s) 1.45 -1.55 0.01; Rh(s) 1.35 1.16 0.10; Rh(s) -1.37 -4.25 0.07; Rh(s) 1.29 -4.21 0.13"}, "run_times": ["a search for a fragment's poses with the learned potential PET-MAD (86 atoms): 568 s on 16 vCPUs (Intel Xeon).", "relaxations with a learned potential, and not DFT (86 atoms): 19 s on one shared H100.", "rev-vdW-DF2 relaxation of a slab, 3 runs (80 to 86 atoms): 67 to 263 s each on 16 vCPUs (Intel Xeon).", "rev-vdW-DF2 single point on a slab, with a search for lower electronic states, 3 runs (80 to 86 atoms): 36 to 611 s each on 16 vCPUs (AMD EPYC).", "r²SCAN+rVV10 single point on a slab, with a search for lower electronic states, 2 runs (80 to 86 atoms): 157 to 213 s each on 16 vCPUs (AMD EPYC).", "optB88-vdW single point on a slab, with a search for lower electronic states, 2 runs (80 to 86 atoms): 57 to 129 s each on 16 vCPUs (AMD EPYC, Intel Xeon).", "RPBE single point on a slab, with a search for lower electronic states, 2 runs (80 to 86 atoms): 56 to 153 s each on 16 vCPUs (AMD EPYC, Intel Xeon).", "rev-vdW-DF2 force constants of an adsorbate by finite differences in the DFT code (86 atoms): 2,859 s on 16 vCPUs (Intel Xeon)."]}